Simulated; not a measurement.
{"formula": "NiSnBr6", "space_group": "P-31c", "property": "effective masses", "method": {"name": "r²SCAN+U+rVV10 without spin–orbit coupling or phonons, as the bare bands' conductivity masses, averaged over each edge's carriers at 300 K", "program": "The DFT code and BoltzTraP2 26.3.1"}, "notes": ["A carrier's mass is the harmonic mean over directions.", "The distance to the next band is the least at one k-point, among the states within 0.1 eV of the edge.", "Spin–orbit coupling on its heavy atoms can change the masses markedly.", "The moments are held in their order, which a real crystal may have lost at 300 K. Another order, even of nearly the same energy, can halve or double a heavy mass.", "These masses can depend strongly on the U, and with the same U two codes differed by a quarter in one of our tests. Real carriers in such a crystal may hop as small polarons, which are left out.", "Coordinates of k are in the reciprocal axes of the conventional cell.", "The remaining notes are on the crystal's structure and ground state.", "In our tests on five chlorides and bromides, the gap in r²SCAN with a U was up to 1.5 eV too narrow.", "With spin–orbit coupling a gap in r²SCAN+U+rVV10 is usually too narrow, so it needn't be nearer the real one than the gap without.", "r²SCAN+U+rVV10 can choose the wrong magnetic order, or give one to a crystal that really has none."], "caution": "Some of these results are doubtful; see the notes after them.", "values": {"electron_mass_mₑ": 1.6, "electron_masses_by_direction_mₑ": {"in the ab plane": 1.6, "along c": 1.7}, "electron_density_of_states_mass_mₑ": 1.3, "effective_density_of_conduction_states_at_300_K_per_cm3": 3.9e+19, "conduction_bottom_at": "Γ", "distance_to_the_next_conduction_band_of_its_spin_eV": 0.04, "hole_mass_mₑ": 3.6, "hole_masses_by_direction_mₑ": {"in the ab plane": 2.5, "along c": 32}, "hole_density_of_states_mass_mₑ": 10, "effective_density_of_valence_states_at_300_K_per_cm3": 8.4e+20, "valence_top_at": "near k = (0.1, 0.1, 0.09)", "distance_to_the_next_valence_band_of_its_spin_eV": 0.0}, "structure": {"cell": {"a": 6.502, "c": 12.394}, "sites": [["Ni", "2a", 0, 0, 0.25], ["Sn", "2c", "1/3", "2/3", 0.25], ["Br", "12i", 0.0118, 0.3261, 0.1296]], "relaxed_in": "r²SCAN+U+rVV10 (U = 2.4 eV on Ni)", "starting_structure": "a calculated one, made by putting other elements into a structure from the Materials Project or the Crystallography Open Database and relaxing it with the learned potential PET-OMat"}, "ground_state": {"method": "r²SCAN+U+rVV10", "program": "dft", "energy_above_hull_meV_per_atom": 0, "magnetic_order": "antiferromagnetic"}, "notes_on_the_results": {"notes": ["The valence band comes within 0.02 eV of its top at Γ too."], "on_the_method": {"known_error": "We have no test on magnets or on bands as narrow as its holes', whose masses depend strongly on the functional and the U, and whose real carriers often hop as small polarons."}}, "run_times": {"this_property": ["r²SCAN+U+rVV10 single point with band energies, 6 runs (16 atoms, 108 k-points, spin-polarised): from 31 s (bands at 1 k-point) to 2.7 min (bands at 320 k-points) on 16 vCPUs (Intel Xeon), summing to 8.2 min.", "BoltzTraP2, band interpolation and Boltzmann transport (16 atoms, 22 bands, 321 irreducible k-points): 7 s on 4 vCPUs (Intel Xeon).", "Together these used 2.2 vCPU-hours."]}}